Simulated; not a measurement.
{"subject": "In₂O₃ with V on 3.12% of the In sites (9.5×10²⁰ cm⁻³)", "series": ["Dopants on 3.12% of the In sites of In₂O₃ (9.5×10²⁰ cm⁻³)", "V on In in In₂O₃"], "host": {"name": "In₂O₃", "space_group": "Ia-3", "conventional_vectors_ang": {"a": [0.0, 0.0, -10.157], "b": [0.0, 10.157, 0.0], "c": [10.157, 0.0, 0.0]}, "about": "Its lattice was relaxed beforehand in our DFT code, with r²SCAN.", "conduction_edge_at": "Γ", "valence_edge_at": "0.19 of the way from Γ to H"}, "cell": {"about": "One neutral dopant in a periodic cell with the undoped lattice, so the dopants form an ordered array, all of them substitutional, with no pairs, clusters or compensating defects. It doesn't show whether so much can be dissolved, or how much of it would be active in a real sample. In particular, one neutral dopant can't form a negative DX centre by taking another's electron.", "formula": "In31O48V", "nearest_dopants_apart_ang": 10.2, "vectors_ang": [[10.157, 0.0, 0.0], [0.0, 10.157, 0.0], [0.0, 0.0, 10.157]]}, "structure": {"method": "r²SCAN in VASP 6.6.1 (our patched build), on a k-mesh of 3×3×3, through Γ, with our own optimiser. PBEsol first relaxed 12 starts with no symmetry in a cell of 80 atoms: the dopant on each of the 2 distinct sites, and on the best one or two, with its neighbours moved out or in, with a bond broken in either of two ways, and shaken. r²SCAN then relaxed the lowest few there, each with the symmetry that it nearly had, and the best once more with no symmetry and a bond stretched. That search was repeated in a cell of 40 atoms, where free electrons cost more, and its best form, if new, was tried too. A form with less symmetry is taken only if it's lower by about 0.03 eV. In r²SCAN, a dopant whose valence differs from the replaced atom's began with a moment, and unless one is given lost it, or was lower without it. A hybrid's own relaxation, which wasn't run, might trap a carrier that this leaves free.", "known_error": "The search can miss a lower form for a dopant with two or more spare electrons. ", "site": "In 24d, beside 6 O", "point_group": "2", "keeps_the_site's_symmetry": true, "dopant's_move_ang": 0.02, "bonds_ang": ["O 2.014", "O 2.014", "O 2.056", "O 2.056", "O 2.149", "O 2.149"], "moment_bohr_magnetons": 1.93, "the_replaced_atom's_bonds_ang": ["O 2.135", "O 2.135", "O 2.205", "O 2.205", "O 2.228", "O 2.228"], "atoms_near_the_dopant_ang": ["V 0.000 0.000 0.000", "O -1.453 -0.914 -1.053", "O -1.453 0.914 1.053", "O 0.701 -1.263 1.463", "O 0.701 1.263 -1.463", "O 1.204 -1.355 -1.154", "O 1.204 1.355 1.154", "In -0.313 -2.174 -2.515", "In -0.314 2.174 2.515", "In 2.195 -0.003 2.517", "In 2.195 0.003 -2.517", "In 2.194 -2.517 0.325", "In 2.194 2.517 -0.325", "In -2.843 0.011 -2.521", "In -2.843 -0.011 2.521", "In -2.848 -2.525 -0.341", "In -2.848 2.524 0.341", "In -0.333 -2.862 2.516", "In -0.333 2.862 -2.516", "O 3.549 0.974 -1.114", "O 3.549 -0.974 1.114", "O -1.436 -1.345 3.517", "O -1.436 1.345 -3.517", "O 0.873 -0.964 -3.956", "O 0.873 0.964 3.956"], "other_forms": [{"energy_over_it_eV": 0.26, "site": "In 8b, beside 6 O", "point_group": "-3", "keeps_the_site's_symmetry": true, "dopant's_move_ang": 0.0, "bonds_ang": ["O 2.044", "O 2.044", "O 2.044", "O 2.044", "O 2.044", "O 2.044"], "moment_bohr_magnetons": 1.76}], "notes": ["Another site or form lies close, and the other methods might prefer it."]}, "lattice_strain": {"method": "r²SCAN in VASP 6.6.1 (our patched build): the doped cell's stress, less the undoped cell's and corrected for the plane waves' cutoff and the forces left on its atoms, over the host's stiffness. This is the strain that would free the cell, to first order, averaged over the dopant's orientations. It includes the free carriers' own effect. The bands below are at the undoped lattice, and the gap's further change is the undoped host's under this strain, in r²SCAN.", "known_error": "Against measured lattices, for 17 dopants in Si, Ge, diamond, GaAs, GaSb and two oxides, the median error in the strain over the dopants' density was 0.25 Å³, or 9%, with every sign right, which passed our check. In those oxides, Nb's in SrTiO₃ was 1% too large, and Sn's in In₂O₃ 37% too small. It has no layered host. ", "mean_linear_strain_percent": -0.215, "linear_strain_over_the_dopants'_density_ang3": -2.25, "gap's_further_change_eV": 0.037}, "bands": {"method": "Each method is a self-consistent run in VASP 6.6.1 (our patched build) on the structure above, with a Gaussian smearing of 0.08 eV and no spin–orbit coupling. Our own script unfolds its orbitals by projecting them on the host's Bloch states. A doped cell's band edge is where most of the weight of the host's edge state has gone, so the dopant's own states may lie in the gap beyond it. Where the dopant splits degenerate states, an edge or valley is the mean of those that fold onto one k-point of the cell. Changes are from the same cell with no dopant, and an edge's own shift is against the mean potential at the cores of the host's atoms beyond the dopant's neighbours. A share on an atom is that of the weight within all the atoms' spheres. Carriers count as free where over half of their orbital (or 35%, if that gives a whole number of them) lies on the host's few states nearest the edge, or nearly all on its nearest dozen, and the edge itself holds some. Two filled orbitals that share one such state evenly count as one. The plane waves reach 430 eV, with the PAW files In_d_GW, O_GW and V_sv. The undoped host's Fermi surface for that many carriers comes from fine k-meshes of its primitive cell, in the same method, at 0 K, and gives the rigid bands' values. The unfolded band's shift and slope at one pair of k-points then give the values with the dopant, and those with the same carriers in a uniform background in its place. Those points lie away from the array's Bragg planes, on HSE06's surface for the nearest of 0.5, 1, 2 or 3 carriers in the cell. An ordered array also slows an orbital just by mixing in the host's states that it folds nearby, as a random alloy wouldn't. So the slope is divided by that which the same mixture of up to 14 of the nearest would have in the rigid bands. The Fermi level and the edges keep the array's repulsion between those states, except among nearly level ones, whose mean is taken. The optical mass is ne²/ε₀ωp², with ωp unscreened, so a measured plasma edge lies lower by about √ε∞. It has no enhancement by phonons. None of these functionals has the carriers' dynamical screening, which narrows a real doped crystal's gap, and only the hybrid has part of their exchange. The absorption edge is the lowest vertical transition that the carriers don't block, whether or not it's allowed, with no excitons or band tails. The band that holds no carriers is taken to shift as its edge does. The array folds host states near the conduction edge onto each other, and the dopant's self-consistent potential mixes them. The scattering potential is the root-mean-square matrix element between those that first become nearly level, about 1.21 eV from the edge and 0.62 Å⁻¹ apart, times the cell's volume. Where a second band is nearly level at the same wavevector, the mean includes the element with it too, which may be zero by symmetry. In the Born approximation the rate of scattering between them goes as its square. It isn't a mobility, and says nothing of scattering between other states. It's left out where the dopant mixes them strongly with further levels. Levels are from the doped cell's valence edge, and their ranges are over the k-points that were run. The dopant's own are the states with over a quarter of their weight on it, within the energies that were looked at. For these levels, an edge that isn't well defined is taken as the undoped cell's, aligned by the potential at the cores, or, in a cell with no free carriers or partly filled band, as its lowest empty level, if that is higher.", "known_error": "The masses missed our check against measured plasma energies: for 10 pairs of host and dopant, HSE06's median error was 32%, and the meta-GGAs' 19 to 34%. In HSE06, Mo in In₂O₃ got no mass, and counts as a miss. P in Ge was within 1%, Sn in In₂O₃ about 10% too light, C in GaAs 45% too heavy, and Nb in SrTiO₃ 65% too light. Two labs' masses for Al in ZnO themselves differ by a factor of 1.8. The rise of the absorption edge, or of the Fermi level over the valence edge, missed our check: for 10 donors in oxides and GaN, HSE06's was always above the measured one, by a median of 0.24 eV, or 82%, and the meta-GGAs' by 0.23 to 0.29 eV. It had the right order in 39 of the 41 pairs of one lab's samples that differ by over 0.05 eV. The gap's narrowing by carriers missed our check: for Si in β-Ga₂O₃ and Zn in GaAs, HSE06 gave only about 12% of that inferred from measurements, and the meta-GGAs about 5%. Which of a dopant's carriers are bound, and its own levels, weren't checked against measurements, and one dopant in a cell can't be a mixture of charge states. Mo on 6.25% of In₂O₃'s In sites has no free electrons here in HSE06, though measured Mo-doped films have 2 to 5×10²⁰ cm⁻³. In our tests on F in ZnO and Al in Si, a cutoff of 620 eV with finer grids moved the meta-GGAs' change of gap, Fermi level and mass by at most 1%. For Al in 54 atoms of Si, a finer k-mesh moved HSE06's by 3%, 1% and under 1%. The array's shape matters. For 147 dopants in two shapes of cell, scaled to one concentration, r²SCAN's change of gap differed by a median of 0.012 eV (28% of it), and for one in ten by over 0.04 eV, or more than its own size. Between two shapes of cell, for 120 donors and acceptors in r²SCAN, the dopant's effect on the Fermi level differed by a median of 0.006 eV (2% of its depth), and for one in ten by over 0.04 eV (9%). Its effect on the mass differed by under 4% of the mass for nine in ten. ", "HSE06, a screened hybrid": {"k_mesh": "2×2×2, shifted off Γ", "spin": "It was started with a moment, and the array's moments are all parallel. An edge's level is the two spins' mean.", "outcome": "It gives no free carriers.", "moment_bohr_magnetons": {"cell": 2.0, "in_the_dopant's_sphere": 1.87, "in_its_neighbours'": -0.05}, "undoped_gap_eV": 2.587, "gap_change_eV": 0.068, "conduction_edge": {"shift_eV": 0.079, "weight_kept_percent": 99, "on_the_dopant_percent": 0.6, "minority_spin_over_majority_eV": 0.008}, "valence_edge": {"shift_eV": 0.012, "weight_kept_percent": 94, "on_the_dopant_percent": 0.1, "minority_spin_over_majority_eV": 0.003}, "gap_between_the_cell's_filled_and_empty_bands_at_the_k_points_run_eV": 1.198, "conduction_band_at_the_level_that_one_electron_for_each_dopant_would_reach": {"slope_over_the_undoped_band's": 0.97, "with_only_the_seven_nearest_put_down_to_the_array": 0.97, "with_the_array's_own_slowing": 0.96, "weight_kept_percent": 98, "on_the_dopant_percent": 0.6, "mostly_in_its_shell": "d", "on_the_replaced_atom_when_undoped_percent": 1.6}, "scattering_potential_for_electrons_eV_ang3": 59.0, "impurity_bands_in_the_gap": [{"spin": "majority", "mean_eV": 1.42, "range_eV": [1.37, 1.45], "filled_percent": 100, "on_the_dopant_percent": 79, "on_its_neighbours_percent": 12, "can_hold_electrons": 2}], "dopant's_own_levels": [{"shell": "d", "lies": "in the gap", "spin": "majority", "mean_eV": 1.42, "range_eV": [1.39, 1.44], "filled_percent": 100, "on_the_dopant_percent": 79}, {"shell": "d", "lies": "in the conduction band", "spin": "majority", "mean_eV": 5.33, "range_eV": [5.32, 5.34], "filled_percent": 0, "on_the_dopant_percent": 62}], "energies_looked_at_eV": [-1.1, 6.2], "notes": ["The cell's own gap is narrower than that between these edges, since other states lie between them."]}, "r²SCAN, a meta-GGA": {"k_mesh": "3×3×3, through Γ", "spin": "It was started with a moment, and the array's moments are all parallel. An edge's level is the two spins' mean.", "outcome": "States that aren't host-like lie at the Fermi level and pin it, so each dopant gives about 0.09 free electrons to the host's conduction band, or 8.6×10¹⁹ cm⁻³. That is our estimate of what the band holds once it has one Fermi level with those states, whose own levels are held fixed. The run's coarse k-mesh counts 0.07. It's more sensitive still to the dopant's bonds, which are r²SCAN's in every method. ", "moment_bohr_magnetons": {"cell": 1.93, "in_the_dopant's_sphere": 1.79, "in_its_neighbours'": -0.06}, "undoped_gap_eV": 1.647, "gap_change_eV": 0.072, "conduction_edge": {"shift_eV": 0.074, "weight_kept_percent": 98, "on_the_dopant_percent": 1.0, "minority_spin_over_majority_eV": 0.012}, "valence_edge": {"shift_eV": 0.002, "weight_kept_percent": 94, "on_the_dopant_percent": 0.1, "minority_spin_over_majority_eV": 0.003}, "free_electrons": {"with_the_dopant": {"fermi_level_above_the_conduction_edge_eV": 0.308, "fermi_level_above_the_valence_edge_eV": 2.026, "absorption_edge's_rise_eV": 0.374}, "undoped_with_rigid_bands": {"fermi_level_above_the_conduction_edge_eV": 0.319, "absorption_edge's_rise_eV": 0.316, "optical_mass_in_electron_masses": 0.247, "unscreened_plasma_energy_eV": 0.693, "states_at_the_fermi_level_per_eV_cm3": 4.5e+20}, "rigid_bands'_change_with_spin_orbit_coupling": {"fermi_level's_depth_eV": 0.0, "optical_mass_percent": 0}}, "conduction_band_at_the_level_that_one_electron_for_each_dopant_would_reach": {"slope_over_the_undoped_band's": 0.97, "with_only_the_seven_nearest_put_down_to_the_array": 0.97, "with_the_array's_own_slowing": 0.96, "weight_kept_percent": 97, "on_the_dopant_percent": 0.8, "mostly_in_its_shell": "d", "on_the_replaced_atom_when_undoped_percent": 1.7}, "scattering_potential_for_electrons_eV_ang3": 57.0, "dopant's_own_levels": [{"shell": "d", "lies": "in the conduction band", "spin": "majority", "mean_eV": 1.96, "range_eV": [1.91, 2.01], "filled_percent": 96, "on_the_dopant_percent": 84}, {"shell": "d", "lies": "in the conduction band", "spin": "majority", "mean_eV": 3.49, "range_eV": [3.41, 3.6], "filled_percent": 0, "on_the_dopant_percent": 71}, {"shell": "d", "lies": "in the conduction band", "spin": "minority", "mean_eV": 4.55, "range_eV": [4.48, 4.67], "filled_percent": 0, "on_the_dopant_percent": 57}, {"shell": "d", "lies": "in the conduction band", "spin": "majority", "mean_eV": 5.09, "range_eV": [4.63, 5.72], "filled_percent": 0, "on_the_dopant_percent": 42}], "energies_looked_at_eV": [-1.2, 5.2], "notes": ["The sampled k-points lie too far beyond this Fermi surface to give a mass with the dopant."]}, "TASK, a meta-GGA made for band gaps": {"k_mesh": "3×3×3, through Γ", "spin": "It was started with a moment, and the array's moments are all parallel. An edge's level is the two spins' mean.", "outcome": "It gives no free carriers.", "moment_bohr_magnetons": {"cell": 2.0, "in_the_dopant's_sphere": 1.99, "in_its_neighbours'": -0.2}, "undoped_gap_eV": 2.672, "gap_change_eV": 0.065, "conduction_edge": {"shift_eV": 0.075, "weight_kept_percent": 98, "on_the_dopant_percent": 0.8, "minority_spin_over_majority_eV": 0.017}, "valence_edge": {"shift_eV": 0.01, "weight_kept_percent": 93, "on_the_dopant_percent": 0.1, "split_in_the_majority_spin_between": [{"shift_eV": -0.241, "weight_percent": 9}, {"shift_eV": 0.027, "weight_percent": 86}], "minority_spin_over_majority_eV": -0.007}, "gap_between_the_cell's_filled_and_empty_bands_at_the_k_points_run_eV": 0.25, "impurity_bands_in_the_gap": [{"spin": "majority", "mean_eV": 2.45, "range_eV": [2.41, 2.48], "filled_percent": 100, "on_the_dopant_percent": 86, "on_its_neighbours_percent": 8, "can_hold_electrons": 2}], "dopant's_own_levels": [{"shell": "d", "lies": "in the gap", "spin": "majority", "mean_eV": 2.45, "range_eV": [2.41, 2.48], "filled_percent": 100, "on_the_dopant_percent": 86}, {"shell": "d", "lies": "in the conduction band", "spin": "majority", "mean_eV": 3.72, "range_eV": [3.6, 3.88], "filled_percent": 0, "on_the_dopant_percent": 69}, {"shell": "d", "lies": "in the conduction band", "spin": "majority", "mean_eV": 5.2, "range_eV": [4.85, 5.45], "filled_percent": 0, "on_the_dopant_percent": 60}], "energies_looked_at_eV": [-1.1, 6.2], "notes": ["The cell's own gap is narrower than that between these edges, since other states lie between them."]}, "LAK, a meta-GGA made for gaps and bonding": {"k_mesh": "3×3×3, through Γ", "spin": "It was started with a moment, and the array's moments are all parallel. An edge's level is the two spins' mean.", "outcome": "It gives no free carriers.", "moment_bohr_magnetons": {"cell": 1.93, "in_the_dopant's_sphere": 1.8, "in_its_neighbours'": -0.05}, "undoped_gap_eV": 1.913, "conduction_edge": {"note": "It isn't well defined, since the dopant spreads its weight over levels that lie well apart."}, "valence_edge": {"shift_eV": 0.006, "weight_kept_percent": 94, "on_the_dopant_percent": 0.1, "minority_spin_over_majority_eV": 0.002}, "gap_between_the_cell's_filled_and_empty_bands_at_the_k_points_run_eV": -0.009, "conduction_band_at_the_level_that_one_electron_for_each_dopant_would_reach": {"slope_over_the_undoped_band's": 0.97, "with_only_the_seven_nearest_put_down_to_the_array": 0.97, "with_the_array's_own_slowing": 0.96, "weight_kept_percent": 97, "on_the_dopant_percent": 0.8, "mostly_in_its_shell": "d", "on_the_replaced_atom_when_undoped_percent": 1.7}, "impurity_bands_in_the_gap": [{"spin": "majority", "mean_eV": 1.89, "range_eV": [1.87, 1.9], "filled_percent": 100, "on_the_dopant_percent": 84, "on_its_neighbours_percent": 9, "can_hold_electrons": 1}], "dopant's_own_levels": [{"shell": "d", "lies": "in the gap", "spin": "majority", "mean_eV": 1.94, "range_eV": [1.87, 1.99], "filled_percent": 97, "on_the_dopant_percent": 84}, {"shell": "d", "lies": "in the conduction band", "spin": "majority", "mean_eV": 3.67, "range_eV": [3.61, 3.8], "filled_percent": 0, "on_the_dopant_percent": 73}, {"shell": "d", "lies": "in the conduction band", "spin": "majority", "mean_eV": 5.3, "range_eV": [4.84, 5.97], "filled_percent": 0, "on_the_dopant_percent": 43}, {"shell": "d", "lies": "in the conduction band", "spin": "minority", "mean_eV": 5.45, "range_eV": [4.74, 6.52], "filled_percent": 0, "on_the_dopant_percent": 54}], "energies_looked_at_eV": [-1.2, 5.5], "notes": ["The cell's own gap is negative, as its filled and empty bands overlap."]}, "agreement": "The methods disagree on the number of free carriers. At the undoped lattice the gap widens in HSE06, r²SCAN and TASK."}, "run_times": ["PBEsol relaxation of a doped cell in VASP, 12 runs (80 atoms): 405 to 1,219 s each on 16 vCPUs (AMD EPYC, Intel Xeon).", "r²SCAN relaxation of a doped cell in VASP, 9 runs (40 to 80 atoms): 1,736 to 9,717 s each on 32 vCPUs (AMD EPYC, Intel Xeon).", "PBEsol relaxation of a doped cell in VASP, 12 runs (40 atoms): 228 to 743 s each on 8 vCPUs (AMD EPYC).", "r²SCAN relaxation of a doped cell in VASP (40 atoms): 1,846 s on 16 vCPUs (AMD EPYC).", "r²SCAN bands of the doped cell in VASP (80 atoms): 4,105 s on 32 vCPUs (AMD EPYC).", "r²SCAN bands of the undoped cell in VASP (80 atoms): 659 s on 32 vCPUs (AMD EPYC).", "TASK bands of the doped cell in VASP (80 atoms): 5,287 s on 32 vCPUs (Intel Xeon).", "the undoped cell's bands in VASP, with no result: 1,878 s on 32 vCPUs (Intel Xeon).", "TASK bands of the undoped cell in VASP (80 atoms): 966 s on 32 vCPUs (AMD EPYC).", "LAK bands of the doped cell in VASP (80 atoms): 3,542 s on 32 vCPUs (AMD EPYC).", "LAK bands of the undoped cell in VASP (80 atoms): 661 s on 32 vCPUs (Intel Xeon).", "HSE06 bands of the doped cell in VASP (80 atoms): 24,372 s on 32 vCPUs (AMD EPYC).", "HSE06 bands of the undoped cell in VASP (80 atoms): 4,072 s on 32 vCPUs (AMD EPYC).", "r²SCAN stress of the doped cell in VASP (80 atoms): 3,103 s on 32 vCPUs (AMD EPYC).", "r²SCAN stress of the undoped cell in VASP (80 atoms): 1,470 s on 16 vCPUs (AMD EPYC)."]}